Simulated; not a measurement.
{"formula": "Na2PtSe2", "space_group": "Cmc2_1", "property": "orbital make-up of the electronic states", "method": {"name": "r²SCAN, with Löwdin's projections of the states", "program": "our DFT code", "known_error": "In our tests on 61 crystals, our DFT code and VASP agreed within 0.05 eV on a centre and 1 point on a share nine times in ten, but another choice of orbitals often changes a share by 10 to 60% of itself, and typically moves a centre by 0.1 eV, or by 0.3 for an early metal's d and 0.7 for a metal's p."}, "notes": ["Our DFT code projects the states on free atoms' orbitals, made orthogonal by Löwdin's method, and our own script averages over energy, so counts and shares are approximate.", "A shell's centre is the mean energy of the middle 80% of its filled states, over all its element's atoms, and its marks are the means around their 10% and 90% points. Its count includes its share of the bonds, so a formally empty shell has one too.", "Energies are from the valence-band top, and states are counted down to −12 eV, or −17 for Se 4p. A shell may have gaps between its marks, so its centre is a mean and needn't be a level. Weight in a distant band can pull a mark far out, and the centre too.", "The shares of the highest filled and the lowest empty state are means over any states that are degenerate with them. Those within 0.3 eV can differ, since a flatter band nearby can outweigh that state.", "The rest of the states lies in shells that aren't named, such as most elements' outer s, or in no orbital, as between the atoms. Most metals' empty p shells aren't projected on, so their neighbours' counts and shares take in part of that weight.", "These states are calculated without spin–orbit coupling, which would split Pt 5d and Se 4p.", "The remaining notes are on the crystal's structure and ground state.", "The gap in r²SCAN is typically 20 to 30% too narrow, by our tests."], "structure": {"cell": {"a": 3.709, "b": 10.748, "c": 11.309}, "sites": [["Na", "4a", 0, 0.0618, 0], ["Na", "4a", 0, 0.3253, 0.2287], ["Pt", "4a", 0, 0.3632, 0.882], ["Se", "4a", 0, 0.0511, 0.2611], ["Se", "4a", 0, 0.2225, 0.503]], "relaxed_in": "r²SCAN", "starting_structure": "a calculated one from the Materials Project"}, "values": {"filled_shells": {"Pt 5d": {"electrons_per_atom": 8.8, "centre_eV": -2.67, "lower_mark_eV": -4.9, "upper_mark_eV": -0.8}, "Se 4p": {"electrons_per_atom": 4.8, "centre_eV": -2.85, "lower_mark_eV": -5.2, "upper_mark_eV": -0.7}}, "shares_within_0.3_eV_of_the_valence_band_top_percent": {"Se 4p": 56, "Pt 5d": 40, "the rest": 4}, "shares_within_0.3_eV_of_the_conduction_band_bottom_percent": {"Se 4p": 41, "Pt 5d": 36, "the rest": 23}, "shares_of_the_highest_filled_state_percent": {"Se 4p": 63, "Pt 5d": 35, "the rest": 2}, "shares_of_the_lowest_empty_state_percent": {"Se 4p": 37, "Pt 5d": 37, "the rest": 26}}, "ground_state": {"method": "r²SCAN", "program": "our DFT code", "energy_above_hull_meV_per_atom": 0, "magnetic_order": "none"}, "notes_on_the_results": {"notes": ["The remaining notes are on the crystal's structure and ground state.", "An estimate puts this formula's other structure higher. It rests on a stored DFT result in our DFT code's r²SCAN+rVV10, shifted by a fit to the scale of our DFT code's r²SCAN. Only the shift depends on a structure that a learned potential relaxed."]}, "run_times": {"this_property": ["Our DFT code, r²SCAN single point with density of states (10 atoms, 147 k-points, 1,280-point k-mesh for the density of states): 36 s on 16 vCPUs (AMD EPYC)."]}}